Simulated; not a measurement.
{"formula": "Sc2Au2Al", "space_group": "P4/mbm", "property": "optical response and colour of a metal", "method": {"name": "r²SCAN", "program": "dft", "known_error": "In our tests on 21 metals, its reflectance near 633 nm missed the measured one by 4 percentage points in the median, but by 19 to 28 in copper, TiN and AuAl₂, and in an earlier test by 38 in VN."}, "notes": ["The spectrum is that of independent particles, without local fields or spin–orbit coupling. The free electrons' damping isn't calculated, but taken as 0.1 eV. The transitions between bands are smeared by 0.1 eV, and their lifetimes, which would smooth peaks and dips, are left out.", "A reflectance is a flat surface's at normal incidence, and the colour is that of its mirror reflection in daylight. They and ε are means over polarisations. The film is free-standing and has that mean ε, and the sunlight is AM1.5G. The sphere is far smaller than the wavelength, and a value for a range is a mean over photon energy.", "r²SCAN puts the filled d bands of Au too high, so any transitions from them begin too low, in a true metal by some tenths of an eV.", "The lowest plasmon is taken as the first energy at which ε₁ rises through zero with an ε₂ under 2, or under 5 if that zero is sharp. The strongest peak of energy loss can lie far higher. Over 8 eV ε₁ often grazes zero, so the plasmon can be many eV wide, and another zero could have counted. Its energy hasn't been tested against measurement."], "structure": {"cell": {"a": 7.401, "c": 3.544}, "sites": [["Sc", "4g", 0.1665, 0.6665, 0], ["Au", "4h", 0.3647, 0.8647, 0.5], ["Al", "2b", 0, 0, 0.5]], "relaxed_in": "r²SCAN", "starting_structure": "a calculated one from the Alexandria database"}, "values": {"unscreened_plasma_energy_of_free_electrons_eV": 4.2, "least_unscreened_plasma_energy_over_polarisations_eV": 3.22, "polarisation_of_plasmon_and_onset": "along c", "lowest_plasmon_eV": 12.64, "interband_onset_eV": null, "reflectance_percent": {"450 nm": 54, "550 nm": 53, "633 nm": 57, "650 nm": 59}, "permittivity_at_633_nm": {"ε1": -3.4, "ε2": 16}, "interband_ε2": {"0.5 eV": 51, "0.75 eV": 50, "1 eV": 40, "1.25 eV": 29, "1.5 eV": 25, "2 eV": 16, "3 eV": 9.8, "5 eV": 6.9}, "plasmonic_quality_−ε1/ε2_at_633_nm": 0.21, "colour_CIELAB": {"L*": 79, "a*": 2, "b*": 0, "C*": 2}, "sunlight_absorbed_by_an_opaque_piece_percent": 38, "daylight_through_a_10_nm_film_percent": 27, "width_of_hyperbolic_range_eV": 0.0, "absorption_of_a_small_sphere_in_water_um2_per_um3": {"400 to 700 nm": 20, "700 to 1350 nm": 4.3}, "mean_interband_ε2_from_800_to_2500_nm": 38}, "ground_state": {"method": "r²SCAN", "program": "dft", "energy_above_hull_meV_per_atom": 74, "magnetic_order": "none"}, "notes_on_the_results": {"notes": ["The free electrons' plasma energy is 4.20 eV (3.2 across c and 5.7 along c). The plasmon is given for light polarised along c, where the crystal conducts best. That polarisation's ε₁ first rises through zero at 2.40 eV, but with an ε₂ of 10 that is too damped to count as a plasmon. The lowest zero that is sharp, or has little loss, is the plasmon at 12.64 eV.", "Up to 8 eV, the mean ε₂ of the transitions between bands has a local peak of 7.7 at 5.8 eV. For light polarised along c, the ε₂ of the transitions between bands is already over 1 at 0.3 eV, the lowest energy that is looked at, so no onset is given. A clear window, in which it stays under 1 just above the plasmon, is looked for only where the plasmon lies under 5 eV.", "At 633 nm, depending on the polarisation, it reflects 55% across c and 62% along c, a contrast of 7 points.", "The absorption of a small sphere of it in water has no strong, clear peak between 0.5 and 5 eV, but rises to 72 μm² per μm³ by 5 eV. The sphere's plasmon needs ε₁ near −3.5 and a small ε₂.", "From 5.15 eV to 5.72 eV, ε₁ is negative for one polarisation and positive for another, and that is the widest of several such stretches. But to count as hyperbolic it has to be larger in size than ε₂ in both, and no such range is 0.05 eV wide. Within that stretch it comes nearest at 5.32 eV, where ε is −1.3 + 6.5i across c and 1.0 + 4.8i along c."]}, "run_times": {"this_property": ["r²SCAN single point with independent-particle optics (10 atoms, 300 k-points, 150-point k-mesh for the optics, 143 bands, k·p interpolation between the k-points): 57 s on 4 vCPUs (AMD EPYC)."]}}